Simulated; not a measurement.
{"formula": "ScVO4", "space_group": "I4_1/a", "property": "a calculation that gave no result", "of": {"calculation": "a search for hops in a learned potential", "settings": {"ion": "Sc", "by": "interstitial"}}, "method": {"name": "a search for hops in a learned potential, for the crystal as relaxed in r²SCAN", "program": "UPET 0.3.1, and the DFT code"}, "notes": ["The remaining notes are on the crystal's structure and ground state.", "In our tests on thirteen oxides of pentavalent V, the gap in r²SCAN was from 13% narrower than the measured one to 30% wider, and more often wider."], "structure": {"origin_choice": 2, "cell": {"a": 4.851, "c": 10.621}, "sites": [["Sc", "4a", 0, 0.25, 0.125], ["V", "4b", 0, 0.25, 0.625], ["O", "16f", 0.1617, 0.0111, 0.2928]], "relaxed_in": "r²SCAN", "starting_structure": "a calculated one from the Open Quantum Materials Database"}, "ground_state": {"method": "r²SCAN", "program": "dft", "energy_above_hull_meV_per_atom": 24, "magnetic_order": "none"}, "notes_on_the_results": {"notes": ["No barrier is given for interstitial Sc, since the search in the learned potential failed to reach the saddle of a hop that may decide the barrier, and a second search, in PET-OMat, gave no sound path either. So DFT had no sound path to calculate. The search ran in the learned potential PET-MAD, in a supercell of 96 atoms that repeats every 9.7 Å, with the crystal's lattice held. The interstitial and its saddles were then relaxed again in a cell of 192 atoms (12.6 Å), whose energies are given. The potential has no notion of charge. The interstitial is at (0.00, 0.75, 0.56), with 6 O at 1.97 to 2.07 Å, 3 V at 2.55 to 2.74 Å and 2 Sc at 2.83 Å. Energies are counted from the interstitial's lowest form. The lowest hops are one in which 2 atoms move together, by 2.53 and 2.53 Å, with its saddle at 0.85 eV (1.37 in the smaller cell); one in which 2 atoms move, but not in step, by 3.94 and 2.53 Å, at 1.91 eV in the smaller cell; another in which 2 atoms move, but not in step, by 3.94 and 2.53 Å, at 1.91 eV in the smaller cell; one of 2.72 Å in the ac plane, at 1.92 eV in the smaller cell; another in which 2 atoms move, but not in step, by 3.94 and 2.53 Å, at 1.97 eV. A saddle that is given only for the smaller cell couldn't be followed into the larger. Of 14 candidate hops, 10 were followed to a saddle. As the potential relaxes them, without DFT, the hops that it followed to a saddle cross the crystal along a, or along a like direction in a separate row at 0.85 eV, which fails a check and may be far off. That figure doesn't count as a value. Halfway along, and roughly relaxed by the potential in the smaller cell, one hop whose saddle wasn't reached lies at 0.67 eV. The search broke down there, so that is no result. Its band had its highest image at 3.18 eV when given up, which is no result either. The search was then repeated with PET-OMat as the potential. As the potential relaxes them, without DFT, the hops that it followed to a saddle cross the crystal along a, or along a like direction in a separate row at 1.22 eV, which is at best an upper limit. That figure doesn't count as a value. As the potential relaxes it, a form of the interstitial has equivalent places 0.4 Å apart, which the search counts as one. No saddle was sought for the step between them, so if the path needs that step, the barrier may be higher. Halfway along, and roughly relaxed by the potential in the smaller cell, one hop whose saddle wasn't reached lies at 1.01 eV. The search broke down there, so that is no result. Its band had its highest image at 3.02 eV when given up, which is no result either. Every barrier, place, length and energy here, but the perfect crystal's, comes from structures that the learned potential relaxed and DFT didn't. Fixed settings of the search for hops, unless a run says otherwise: BFGS relaxes the defect's forms to 0.015 eV/Å or for 150 steps, whichever comes first. Each hop is first relaxed halfway along, in up to 5 of the roomiest ways past the atoms in between. Only hops that may bear on a barrier, and a few more, get a band, by one of those ways. Another way gets one only if its middle lies below that band's top, so a lower way can be missed. A band starts with 5 to 9 images between its ends, and has springs of 1 eV/Å² and the improved tangent. FIRE moves it to 0.3 eV/Å or for 25 steps, and then, with its top image climbing and looser limits for the others, to 0.04 eV/Å or for 80 steps. A band that passes a resting place is split there. A top image that hasn't settled is then moved on its own, by BFGS. A hop is given up if its ends relax to other places, if over 0.12 eV/Å is left on its top image, or if an atom jumps over 2.2 Å between images. In a larger cell BFGS relaxes each form and saddle to 0.01 eV/Å or for 110 steps, with a saddle kept from moving along its unstable mode, or along its band if none is found. It counts as lost there if its fastest atom's distance to one of its 4 nearest neighbours changes by over 0.3 Å. Any band still running 120 minutes into the search is stopped, and so is any relaxation at 180 minutes. Fixed settings of the denser bands in PET-MAD: up to 12 hops that still have no saddle, and may decide the easiest path or the barrier that was asked for, get such bands from two starts, and keep the lower. Those have 7 to 35 images between their ends, whatever number the run has set, and springs of 5 eV/Å². FIRE moves them whole for up to 250 steps, and only then do their top images climb, by BFGS. They are given up 220 minutes into the search, and in this potential the search's other two limits on time are 180 minutes longer than usual. Within one search, any second potential only recalculates the energies, with no atom moved, and its figures aren't given here.", "The remaining notes are on the crystal's structure and ground state.", "The crystal lies 24 meV per atom above another structure of this formula, a measured one (COD 4501809) in space group I4_1/amd."]}, "run_times": {"this_calculation": ["The learned potential PET-MAD, relaxations and nudged elastic bands for an interstitial's hops, then single points of the smaller cell in PET-OMat (97 atoms, at least 10 paths, minima and saddles relaxed again with 193 atoms): 4.7 h on 16 vCPUs (AMD EPYC).", "The learned potential PET-OMat, relaxations and nudged elastic bands for an interstitial's hops, then single points of the smaller cell in PET-MAD (97 atoms, at least 9 paths, minima and saddles relaxed again with 193 atoms): 4.4 h on 16 vCPUs (Intel Xeon).", "Together these used 146 vCPU-hours."]}}